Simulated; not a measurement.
{"formula": "Na4SnS4", "space_group": "P-42_1c", "property": "electric field gradients and quadrupole couplings", "method": {"name": "r²SCAN", "program": "dft", "known_error": "In our tests on 74 crystals, 83 quadrupole couplings of various elements lay typically 10% from the measured ones, and within 25% four times in five, though small ones can be far off."}, "notes": ["The gradients are for atoms at rest. Vzz is the tensor's principal value of largest size. A coupling is the size of eQVzz/h, for the isotope's tabulated quadrupole moment Q (Stone, IAEA, INDC(NDS)-0833, 2021).", "Spin–orbit coupling is left out, which can move the gradients at and beside Sn. In our tests it moved some heavy elements' by next to nothing, and Bi's in Bi₂Se₃ by over half.", "The remaining notes are on the crystal's structure and ground state.", "The gap in r²SCAN is typically 20 to 30% too narrow, by our tests."], "values": {"sites": {"Na": {"Vzz_1e21_V_per_m2": -0.83, "asymmetry": 0.52, "Vzz_axis": "towards a neighbouring S", "isotope": "23Na", "quadrupole_coupling_size_MHz": 2.08, "highest_NQR_line_MHz": 1.09}, "Sn": {"Vzz_1e21_V_per_m2": 2.97, "asymmetry": 0.0}, "S": {"Vzz_1e21_V_per_m2": 13.8, "asymmetry": 0.14, "isotope": "33S", "quadrupole_coupling_size_MHz": 23.2, "highest_NQR_line_MHz": 11.6}}}, "structure": {"cell": {"a": 7.827, "c": 6.965}, "sites": [["Na", "8e", 0.0925, 0.303, 0.4702], ["Sn", "2a", 0, 0, 0], ["S", "8e", 0.0943, 0.7605, 0.8107]], "relaxed_in": "r²SCAN", "starting_structure": "a calculated one from the Materials Project"}, "ground_state": {"method": "r²SCAN", "program": "dft", "energy_above_hull_meV_per_atom": 0, "magnetic_order": "none"}, "run_times": {"this_property": ["r²SCAN single point with electric field gradients (18 atoms, 96 k-points): 23 s on 4 vCPUs (AMD EPYC)."]}}